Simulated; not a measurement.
{"formula": "LaAlO3", "space_group": "R-3c", "property": "point defect", "of": {"defect": "O vacancy"}, "method": {"name": "r²SCAN supercell at one k-point, searched from several starting structures in PBEsol, corrected for its size, and set against HSE06's band edges, with the energies of the states that are stable or nearly so from a larger supercell of 200 atoms", "program": "VASP 6.6.1, with our DFT code for the band edges and the permittivity, and pydefect 0.10.1 for the correction", "known_error": "Seven anion vacancies' levels were 0.6 eV from measured ones on average; formation energies were 0.5 eV off for Schottky and Frenkel pairs, nearly all in halides, and a like calculation of neutral oxygen vacancies was 0.8 eV off; those tests had no larger supercell."}, "notes": ["Charges from +2 to 0 were calculated, in a supercell of 80 atoms whose images lie 10.7 Å apart. There, at one mean-value k-point, away from Γ, VASP relaxed six defect structures with PBEsol, and then, with r²SCAN, the best at each charge that the defect held. A relaxation stops, often at its first step in the second functional, once it is predicted to gain under 4 meV more in the first or 8 meV in the second, and that gain is counted. One that runs out of steps may have up to 50 meV left. The size correction (after Kumagai and Oba) uses a static permittivity of 26 to 29 by axis.", "The remaining notes are on the crystal's structure and ground state.", "The gap in r²SCAN is typically 20 to 30% too narrow, by our tests."], "caution": "Some of these results are doubtful; see the notes after them.", "structure": {"cell": {"a": 5.368, "c": 13.11}, "sites": [["La", "6a", 0, 0, 0.25], ["Al", "6b", 0, 0, 0], ["O", "18e", 0.4704, 0, 0.25]], "relaxed_in": "r²SCAN", "starting_structure": "a measured one from the Crystallography Open Database"}, "values": {"host_band_gap_eV": 5.31, "stable_charges": [2, 1, 0], "further_charges_may_be_stable": true, "transition_levels": [{"charges": "+2/+1", "above_valence_band_eV": 3.5, "below_conduction_band_eV": 1.81}, {"charges": "+1/0", "above_valence_band_eV": 3.95, "below_conduction_band_eV": 1.37}], "formation_energy_with_fermi_level_at_valence_band_top_eV": {"+2": -6.36, "+1": -2.85, "0": 1.1}, "formation_energy_with_fermi_level_in_mid_gap_eV": -1.04, "growth_for_these_energies": {"favours_the_defect": "most", "chemical_potentials_from_elements_at_0_K_eV": {"O": -5.63}, "in_equilibrium_with": ["solid LaAl₂ from the Materials Project", "solid La₂O₃ from the Materials Project"]}, "opposite_growth": {"chemical_potentials_from_elements_at_0_K_eV": {"O": -1.1}, "in_equilibrium_with": ["O₂ gas at 1000 K and 1 bar"], "adds_to_formation_energy_eV": 4.53}, "unpaired_electrons": {"+2": 0, "+1": 1, "0": 0}, "capture_of_a_carrier": {"charge_before": 1, "captures": "hole", "zero_phonon_line_eV": 3.5, "relaxation_energy_eV": 1.11, "mean_phonon_energy_meV": 63, "huang_rhys_factor": 17.6, "classical_barrier_to_nonradiative_capture_eV": 1.29, "emission_peak_if_radiative_eV": 2.39, "emission_width_at_300_K_eV": 0.68}}, "ground_state": {"method": "r²SCAN", "program": "our DFT code", "energy_above_hull_meV_per_atom": 0, "magnetic_order": "none"}, "notes_on_the_results": {"notes": ["Aligned by the mean electrostatic potential, HSE06's valence-band top lies 0.78 eV below r²SCAN's, and its conduction-band bottom 0.15 eV above r²SCAN's, whose gap is 4.38 eV with the supercell's settings. Unless it is said below, a deep level stays put while those edges move, so its depth changes by that edge's shift.", "With r²SCAN, VASP also relaxed the states that are stable or nearly so in a larger supercell, of 200 atoms whose images lie 14.2 Å apart, and corrected them likewise. That changed their energies by −0.23 eV at +2, −0.05 eV at +1 and +0.02 eV at 0. The results include those changes, while the structures, the relaxation that follows a capture and any other state's energy are the first cell's. Counting from the valence-band top, the first cell alone gave (+2/+1) at 3.32 eV; (+1/0) at 3.88 eV. A still larger cell might move (+2/+1) and the formation energy by up to as much again, either way.", "At a charge of +2, its 2 nearest Al (at first 1.90 Å away) move about 0.2 Å outwards. At a charge of +1, with one unpaired electron and 43% of the atoms' spin on four La, its 2 nearest Al (at first 1.90 Å away) move about 0.1 Å outwards. At a charge of 0, its 2 nearest Al (at first 1.90 Å away) move by under 0.05 Å on average.", "At a charge of +1 the defect can capture a hole from the valence-band top, which frees 3.50 eV. The atoms then move, by 2.2 amu^½ Å in mass-weighted distance, and give 1.11 eV to phonons, so the emission peaks at 2.39 eV. Of that relaxation, 0.39 eV is the correction for the cell's size, mostly for the ions' polarisation beyond it. The motion and its forces are only those within the cell. By the forces that set off that motion, the phonons' mean energy is 63 meV, and so the Huang–Rhys factor is 18. That makes the band 0.62 eV wide at half its height in the cold, and 0.68 eV at 300 K. The two states' parabolas cross 1.3 eV up, which is the classical barrier to capture without light. Any error in HSE06's gap passes into these energies. Stiff modes rule the phonons' mean energy, so the Huang–Rhys factor is a lower bound. The hole is taken from its band's edge, though by this method it first traps itself in this crystal, by 0.33 eV, which would lower the zero-phonon line by as much. In our tests in GaN, this method's emission peaks were 0.15 to 0.9 eV too low.", "Much of the conduction-band bottom lies on La, whose 4f levels r²SCAN misplaces, so the defect's levels are less sure than usual. No run was made at a negative charge, since the search stops where PBEsol shows no level of the defect's own for more electrons, so such a state isn't ruled out.", "O₂ is taken as no richer than at 1000 K and 1 bar, and all else is at 0 K. With the Fermi level less than 3.18 eV above the valence-band top its energy is below zero, so it would form until it had pushed the Fermi level back.", "HSE06 often makes so wide a gap too narrow, by a few tenths of an eV or, in the widest, by over 2 eV, so levels may lie further from one edge or both than is given, and one just inside the true gap may be missed. The edges' error also passes into the formation energies of charged states, and of those with a shallow or localised carrier."]}, "run_times": {"this_property": ["Our DFT code, r²SCAN single point (10 atoms, 108 k-points): 4 s on 4 vCPUs (AMD EPYC).", "Our DFT code, HSE06 single point with band energies (10 atoms, 4×4×4 k-mesh, bands at 1 k-point): 13 s on 16 vCPUs (AMD EPYC).", "Our DFT code, r²SCAN single point with band energies (10 atoms, 6×6×6 k-mesh, bands at 4 k-points): 5 s on 4 vCPUs (AMD EPYC).", "Our DFT code, r²SCAN DFPT Γ-point phonons, permittivity and Born charges with their ground state (10 atoms, 108 k-points, further k-points of its own for the field's response): 20 s on 16 vCPUs (Intel Xeon).", "pydefect, finite-size charge corrections, 9 runs: 2 to 3 s each on 4 vCPUs, summing to 21 s.", "Its runs, timed or not, include those on the perfect crystal, and any on an element, but not those behind its hull of competing phases."]}}